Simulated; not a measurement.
{"formula": "PdPtAu2", "space_group": "R3m", "property": "optical response and colour of a metal", "method": {"name": "r²SCAN", "program": "dft", "known_error": "In our tests on 21 metals, its reflectance near 633 nm missed the measured one by 4 percentage points in the median, but by 19 to 28 in copper, TiN and AuAl₂, and in an earlier test by 38 in VN."}, "notes": ["The spectrum is that of independent particles, without local fields or spin–orbit coupling. The free electrons' damping isn't calculated, but taken as 0.1 eV. The transitions between bands are smeared by 0.1 eV, and their lifetimes, which would smooth peaks and dips, are left out.", "A reflectance is a flat surface's at normal incidence, and the colour is that of its mirror reflection in daylight. They and ε are means over polarisations. The film is free-standing and has that mean ε, and the sunlight is AM1.5G. The sphere is far smaller than the wavelength, and a value for a range is a mean over photon energy.", "r²SCAN puts the filled d bands of Au too high, so any transitions from them begin too low, in a true metal by some tenths of an eV.", "The lowest plasmon is taken as the first energy at which ε₁ rises through zero with an ε₂ under 2, or under 5 if that zero is sharp. The strongest peak of energy loss can lie far higher. Over 8 eV ε₁ often grazes zero, so the plasmon can be many eV wide, and another zero could have counted. Its energy hasn't been tested against measurement."], "structure": {"cell": {"a": 2.823, "c": 28.283}, "sites": [["Pd", "3a", 0, 0, 0], ["Pt", "3a", 0, 0, 0.1672], ["Au", "3a", 0, 0, 0.5844], ["Au", "3a", 0, 0, 0.7495]], "relaxed_in": "r²SCAN", "starting_structure": "a calculated one from the Alexandria database"}, "values": {"unscreened_plasma_energy_of_free_electrons_eV": 6.22, "least_unscreened_plasma_energy_over_polarisations_eV": 5.37, "polarisation_of_plasmon_and_onset": "across c", "lowest_plasmon_eV": 22.37, "interband_onset_eV": null, "reflectance_percent": {"450 nm": 59, "550 nm": 64, "633 nm": 66, "650 nm": 66}, "permittivity_at_633_nm": {"ε1": -11, "ε2": 21}, "interband_ε2": {"0.5 eV": 56, "0.75 eV": 44, "1 eV": 33, "1.25 eV": 28, "1.5 eV": 26, "2 eV": 20, "3 eV": 9.4, "5 eV": 5.2}, "plasmonic_quality_−ε1/ε2_at_633_nm": 0.53, "colour_CIELAB": {"L*": 84, "a*": 0, "b*": 5, "C*": 5}, "sunlight_absorbed_by_an_opaque_piece_percent": 31, "daylight_through_a_10_nm_film_percent": 24, "width_of_hyperbolic_range_eV": 0.0, "absorption_of_a_small_sphere_in_water_um2_per_um3": {"400 to 700 nm": 19, "700 to 1350 nm": 4.2}, "mean_interband_ε2_from_800_to_2500_nm": 36}, "ground_state": {"method": "r²SCAN", "program": "dft", "energy_above_hull_meV_per_atom": 67, "magnetic_order": "none"}, "notes_on_the_results": {"notes": ["The free electrons' plasma energy is 6.22 eV (6.6 across c and 5.4 along c). The plasmon is given for light polarised across c, where the crystal conducts best. That polarisation's ε₁ first rises through zero at 5.49 eV, but with an ε₂ of 4.7 that is too damped to count as a plasmon. With such a loss a zero counts only if its width is under a fifth of its energy, and this one's width is more than that energy. The lowest zero that is sharp, or has little loss, is the plasmon at 22.37 eV.", "For light polarised across c, the ε₂ of the transitions between bands is already over 1 at 0.3 eV, the lowest energy that is looked at, so no onset is given. A clear window, in which it stays under 1 just above the plasmon, is looked for only where the plasmon lies under 5 eV.", "The absorption of a small sphere of it in water has no strong, clear peak between 0.5 and 5 eV, but rises to 80 μm² per μm³ by 5 eV. The sphere's plasmon needs ε₁ near −3.5 and a small ε₂.", "From 5.39 eV to 5.49 eV, ε₁ is negative for one polarisation and positive for another. But to count as hyperbolic it has to be larger in size than ε₂ in both, and no such range is 0.05 eV wide. Within that stretch it comes nearest at 5.45 eV, where ε is −0.06 + 4.7i across c and 0.06 + 4.7i along c."]}, "run_times": {"this_property": ["r²SCAN single point with independent-particle optics (4 atoms, 1,024 k-points, 71 bands, k·p interpolation between the k-points): 87 s on 4 vCPUs (Intel Xeon)."]}}